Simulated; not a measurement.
{"formula": "TlPbPmBr6", "space_group": "P-31c", "property": "band gap", "method": {"name": "HSE06, without phonons or spin–orbit coupling, but for the values that name the coupling", "program": "Our DFT code (and our DFT code for the ground state's spin–orbit coupling)", "known_error": "In our tests on ten halides of Tl or Pb, HSE06 without spin–orbit coupling missed the measured gap by 0.3 eV on average, either way."}, "notes": ["Real 4f levels can lie within the gap, and absorb light below it.", "In our tests on five halides of Tl or Pb, HSE06's gap with the coupling was 0.4 to 1.0 eV narrower than the measured one.", "The remaining notes are on the crystal's structure and ground state.", "Pm is calculated as trivalent, with its 4f electrons held in the core, so their moment and levels are left out. Its PAW file is pslibrary's, regenerated with an added f projector that was set by agreement with VASP."], "values": {"band_gap_eV": 4.29, "gap_type": "indirect", "valence_top_at": "Γ", "conduction_bottom_at": "M", "least_direct_gap_eV": 4.36, "least_direct_gap_at": "Γ", "band_gap_with_spin_orbit_eV": 3.62, "least_direct_gap_with_spin_orbit_eV": 3.62}, "structure": {"cell": {"a": 7.633, "c": 13.477}, "sites": [["Tl", "2b", 0, 0, 0], ["Pb", "2c", "1/3", "2/3", 0.25], ["Pm", "2d", "2/3", "1/3", 0.25], ["Br", "12i", 0.0142, 0.3729, 0.6265]], "relaxed_in": "r²SCAN+rVV10", "starting_structure": "a calculated one from the Alexandria database"}, "ground_state": {"method": "r²SCAN+rVV10", "program": "Our DFT code, and our DFT code for spin–orbit coupling", "energy_above_hull_meV_per_atom": 62, "band_gap_eV": 3.77, "band_gap_with_spin_orbit_eV": 3.1, "magnetic_order_without_4f_moments": "none"}, "notes_on_the_results": {"notes": ["The gap with spin–orbit coupling is HSE06's, less the 0.67 eV that the coupling takes from the gap in r²SCAN+rVV10 on this structure. That is only an estimate. The least direct gap with it is estimated in the same way. HSE06 itself wasn't run with the coupling, which the build that ran it can't add with 4f electrons in the core.", "The remaining notes are on the crystal's structure and ground state.", "The earlier builds can't add it with PAW files that hold 4f electrons in the core. The two runs' gaps are 3.11 eV with the coupling and 3.78 eV without it, and the gap that is given adds that change to the ground state's own."]}, "run_times": {"this_property": ["Our DFT code, HSE06 single point with band energies (18 atoms, 12 k-points, bands at 2 k-points): 2.0 min on 16 vCPUs (Intel Xeon)."]}}